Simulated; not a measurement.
{"formula": "La4Cu2ZnMoO12", "space_group": "C2/m", "property": "relaxed structure and formation energy", "method": {"name": "r²SCAN", "program": "dft", "known_error": "On oxides and halides in our tests, it missed measured formation enthalpies by 0.07 eV per atom and volumes by 1% on average. Its competing phases and elements may have used any of our builds. Put on one zero, their energies agreed within 0.13 meV per atom in nine of ten, but about one magnetic run in fifty ended in another state."}, "notes": ["The hull is built from a list of measured and predicted phases of these elements, in the same method. Most of those were relaxed by a learned potential and then loosely by DFT, which in a few left the potential's cell as it was.", "In our tests the cohesive energies of 22 transition metals missed by 0.4 eV per atom on average, and a compound carries its elements' errors in proportion.", "A label such as La1 counts that element's sites, in the structure's order.", "r²SCAN can choose the wrong magnetic order, or give one to a crystal that really has none."], "caution": "Some of these results are doubtful; see the notes after them.", "values": {"formation_energy_eV_per_atom": -2.655, "energy_above_hull_meV_per_atom": 23, "cohesive_energy_eV_per_atom": 5.89, "band_gap_eV": 1.34, "density_g_per_cm3": 5.73, "volume_Å3_per_atom": 15.02, "magnetic_order": "antiferromagnetic", "kind_of_order_is_decided_in_this_method": true, "net_moment_μB_per_formula_unit": 0.0, "dimensions_of_bonding": 3, "is_polar": false, "nearest_neighbours_Å": {"Mo–O": 1.8, "Zn–O": 1.83, "Cu–O": 1.84, "La–O": 2.41}, "neighbours": {"La1 and La5": "8 O at 2.45 to 2.80 Å [LaO₈ cube]", "La2 and La3": "8 O (6 at 2.45 to 2.48 and 2 at 2.78 to 2.79 Å) [LaO₈ cube]", "La4": "8 O at 2.41 to 2.78 Å [distorted LaO₈ cube]", "Cu": "3 O (2 at 1.84 and 1 at 1.95 Å) [CuO₃, flat, with angles of 100, 101 and 159°]", "Zn": "5 O (2 at 1.83 to 1.84, 1 at 2.09 and 2 at 2.62 Å, the nearest two 160° apart)", "Mo": "5 O at 1.80 to 1.92 Å [MoO₅ trigonal bipyramid]", "O1 and O2": "1 Zn at 1.83 to 1.84 Å and 3 La at 2.41 to 2.51 Å", "O3": "2 Cu at 1.95 Å, 1 Zn at 2.09 Å and 2 La at 2.67 and 2.75 Å", "O4 and O6": "1 Mo at 1.89 to 1.92 Å and 3 La at 2.45 to 2.50 Å", "O5": "1 Mo at 1.80 Å and 2 La at 2.78 and 2.80 Å", "O7": "1 Mo at 1.82 Å, 1 Zn at 2.62 Å and 2 La at 2.78 and 2.79 Å", "O8 and O9": "1 Cu at 1.84 Å and 3 La at 2.45 to 2.52 Å"}, "shortest_distances_of_other_pairs_Å": {"La–Cu": 3.36, "La–Zn": 3.37, "Cu–Cu": 3.42, "Cu–Zn": 3.48, "La–Mo": 3.57, "La–La": 3.83, "Zn–Mo": 3.99, "Cu–Mo": 3.99}, "lowest_mixture_of_other_formulas": [{"formula": "La2MoO6", "space_group": "I4_1/acd", "share_of_atoms": 0.45, "formation_energy_eV_per_atom": -3.18, "structure_is_from": "the Materials Project"}, {"formula": "La2CuO4", "space_group": "I4/mmm", "share_of_atoms": 0.35, "formation_energy_eV_per_atom": -2.874, "structure_is_from": "the Materials Project"}, {"formula": "CuO", "space_group": "C2/c", "share_of_atoms": 0.1, "formation_energy_eV_per_atom": -0.771, "structure_is_from": "the Materials Project"}, {"formula": "ZnO", "space_group": "P6_3mc", "share_of_atoms": 0.1, "formation_energy_eV_per_atom": -1.636, "structure_is_from": "the Materials Project"}], "energy_above_that_mixture_meV_per_atom": 23}, "structure": {"cell": {"a": 13.825, "b": 7.959, "c": 12.919, "beta": 122.32}, "sites": [["La", "2a", 0, 0, 0], ["La", "2b", 0, 0.5, 0], ["La", "4e", 0.25, 0.25, 0], ["La", "4h", 0, 0.2407, 0.5], ["La", "4i", 0.2451, 0, 0.4969], ["Cu", "8j", 0.1986, 0.2146, 0.2506], ["Zn", "4i", 0.0226, 0, 0.7526], ["Mo", "4i", 0.4628, 0, 0.2531], ["O", "4i", 0.0369, 0, 0.4133], ["O", "4i", 0.1279, 0, 0.9175], ["O", "4i", 0.131, 0, 0.2522], ["O", "4i", 0.3721, 0, 0.0769], ["O", "4i", 0.4085, 0, 0.7494], ["O", "4i", 0.4534, 0, 0.5738], ["O", "8j", 0.1006, 0.2984, 0.749], ["O", "8j", 0.1267, 0.2516, 0.0852], ["O", "8j", 0.2073, 0.2464, 0.584]], "relaxed_in": "r²SCAN", "before_relaxation": {"source": "a calculated one from the Materials Project", "space_group": "P-1", "cell": {"a": 7.997, "b": 8.031, "c": 11.687, "alpha": 100.03, "beta": 99.9, "gamma": 119.69}, "sites": [["La", "1a", 0, 0, 0], ["La", "1c", 0, 0.5, 0], ["La", "1d", 0.5, 0, 0], ["La", "1e", 0.5, 0.5, 0], ["La", "2i", 0.2378, 0.2384, 0.4975], ["La", "2i", 0.2452, 0.7487, 0.4941], ["Cu", "2i", 0.0216, 0.6723, 0.7497], ["Cu", "2i", 0.4201, 0.7711, 0.2512], ["Zn", "2i", 0.0283, 0.2413, 0.7532], ["Mo", "2i", 0.4627, 0.294, 0.2539], ["O", "2i", 0.0362, 0.3697, 0.417], ["O", "2i", 0.0367, 0.8755, 0.4141], ["O", "2i", 0.1273, 0.2896, 0.9193], ["O", "2i", 0.1281, 0.7949, 0.9165], ["O", "2i", 0.1356, 0.61, 0.2514], ["O", "2i", 0.1951, 0.1558, 0.2529], ["O", "2i", 0.3702, 0.2051, 0.0756], ["O", "2i", 0.378, 0.71, 0.0844], ["O", "2i", 0.3953, 0.4421, 0.7486], ["O", "2i", 0.4087, 0.8409, 0.7484], ["O", "2i", 0.4518, 0.1214, 0.5824], ["O", "2i", 0.4519, 0.6174, 0.5709]]}}, "notes_on_the_results": {"notes": ["DFT reaches this structure both by itself and after a learned potential has taken the relaxation's first steps. No distortion of lower symmetry was looked for, except any that an order of spins or orbitals brings, so the crystal may be unstable against one.", "The crystal's relaxation began in space group P-1 with 40 atoms in the primitive cell, and ended within 0.03 Å of the higher symmetry of space group C2/m.", "Through its 8 O, each La shares edges with 6 La, 0 to 4 Cu, 0 to 2 Zn and 0 to 2 Mo, and corners with 2 La and 0 to 4 Cu. Through its 3 O, Cu shares edges with 2 La, and corners with 4 La, 1 Cu (Cu–O–Cu 122°) and 1 Zn. Through its 5 O, Zn shares edges with 6 La, and corners with 2 Cu and 2 Mo. Through its 5 O, Mo shares edges with 6 La, and corners with 2 Zn.", "The formation energy is relative to double hcp La, fcc Cu, hcp Zn, bcc Mo and O₂ molecules.", "No other structure of this formula was found to lie lower.", "Whether the band gap is direct is left open, since the calculated cell is nearly 2 copies of a smaller one, whose bands it folds together.", "Without a U, the gap in r²SCAN of a compound with moments on an open d shell can be several times too narrow."]}, "run_times": {"relaxation_and_ground_state": ["The learned potential PET-MAD, first guess at the structure, which DFT may not use (40 atoms): 21 s on 4 vCPUs (AMD EPYC).", "r²SCAN single point, 31 runs: from 11 s (40 atoms, 24 k-points, spin-polarised, light settings) to 2.1 min (80 atoms, 16 k-points, spin-polarised, light settings) on 16 vCPUs, summing to 31 min.", "r²SCAN relaxation, 9 runs: from 49 s (40 atoms, 40 k-points, spin-polarised, 7 steps) to 3.1 min (40 atoms, 75 k-points, spin-polarised, 2 steps) on 16 vCPUs, summing to 15 min.", "r²SCAN single point with band energies, 2 runs (40 atoms, 75 k-points, spin-polarised): 4.1 min (bands at 75 k-points) and 5.7 min (bands at 86 k-points) on 16 vCPUs (Intel Xeon).", "Together these used 15 vCPU-hours."]}}